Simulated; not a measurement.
{"formula": "C6H4N2S2", "space_group": "P2_1/c", "property": "band gap under pressure", "method": {"name": "r²SCAN+rVV10, from cells of slightly less and more volume with the shape and atoms relaxed, at 0 K", "program": "dft", "known_error": "In our tests of r²SCAN on nine mostly stiff crystals without moments, the gap's dE/d ln V was on average 1.0 eV from the measured one and its dE/dP 7 meV per GPa, though a soft crystal's error per GPa can be many times that."}, "notes": ["Its molecules, chains or layers are only weakly bound to one another, so the modulus, and any slope per GPa, is rough.", "The remaining notes are on the crystal's structure and ground state.", "In a crystal of molecules, the gap in r²SCAN+rVV10 was typically 35 to 45% narrower than by G₀W₀ in our tests."], "caution": "Some of these results are doubtful; see the notes after them.", "values": {"gap_slope_with_pressure_meV_per_GPa": -55.6, "gap_slope_with_log_volume_eV": 0.75, "least_direct_gap_slope_with_log_volume_eV": -0.08, "hydrostatic_bulk_modulus_GPa": 13.5}, "structure": {"cell": {"a": 8.627, "b": 3.748, "c": 12.848, "beta": 126.96}, "sites": [["C", "4e", 0.0769, 0.0669, 0.4988], ["C", "4e", 0.0824, 0.105, 0.3945], ["C", "4e", 0.3751, 0.1936, 0.0463], ["H", "4e", 0.037, 0.5364, 0.2049], ["H", "4e", 0.481, 0.5856, 0.4079], ["N", "4e", 0.2504, 0.2388, 0.4221], ["S", "4e", 0.2942, 0.2137, 0.6375]], "relaxed_in": "r²SCAN+rVV10", "starting_structure": "a measured one from the Crystallography Open Database"}, "ground_state": {"method": "r²SCAN+rVV10", "program": "dft", "energy_above_hull_meV_per_atom": 270, "band_gap_eV": 2.69, "magnetic_order": "none"}, "notes_on_the_results": {"notes": ["With 2% less and more volume (steps of 0.02 in ln V), and the shape and atoms relaxed, the pressure changes by +0.29 and −0.25 GPa, which is a bulk modulus of 13.5 GPa. Each 1% of volume changes a by 0.09%, b by 0.57% and c by 0.27%, and the angles too.", "The r²SCAN+rVV10 gap changes by −16 meV when squeezed and by +14 meV when stretched, so dE/d ln V is 0.75 eV and dE/dP is −55.6 meV per GPa.", "The least direct gap changes by +3 meV when squeezed and by 0 meV when stretched, so its dE/d ln V is −0.08 eV and its dE/dP is 5.7 meV per GPa. The two sides differ, so that slope is rough.", "A slope of under 1 eV in the volume is within the method's error, so even its sign is unsure.", "The remaining notes are on the crystal's structure and ground state.", "Its volume ends 6% smaller than in the measured structure from which it began. The calculation leaves out thermal and zero-point expansion."]}, "run_times": {"this_property": ["r²SCAN+rVV10 relaxation in a fixed cell, 9 runs (28 atoms, 120 k-points): from 12 s (1 step) to 50 s (10 steps) on 16 vCPUs (Intel Xeon), summing to 3.9 min.", "r²SCAN+rVV10 single point with band energies, 3 runs (28 atoms, 30 k-points): from 9 s (bands at 50 k-points) to 12 s (bands at 51 k-points) on 16 vCPUs (Intel Xeon), summing to 30 s.", "Together these used 70 vCPU-minutes."]}}